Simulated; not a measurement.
{"series": "The residual resistivity of RuAl (CsCl type) with Mg on sites of Ru", "what_changes": "their number", "about": "These values are gathered from the members' own records, and the series may have further members that aren't given here. A pair of members is compared in the methods that have both. The methods disagree on it if two put it in opposite orders, each by more than any stated margin, and it's otherwise too close to tell if one is within that margin. Signs are counted likewise. A percentage is null where the mean size is within the margin. Agreement between methods doesn't show that they're right.", "quantities": [{"quantity": "the residual resistivity, in µΩ·cm", "methods_and_checks": ["The Kubo–Greenwood formula on plane-wave DFT in VASP, with our own extrapolation from an added scattering rate η to none, in three random supercells of about 200 sites, with their atoms at rest after relaxations by a learned potential and then PBEsol. The cells' scatter leaves a value unsure by several per cent or more, in all the methods alike, so close members' order is unsure. We didn't calculate whether a crystal would hold so much disorder. We compared about 680 of our results with about 3 defects for each 100 sites, in PBEsol, with the dilute limit by another method and program, which they needn't match exactly. In hosts with ample carriers, about 530 defects with no spin gave a median of 0.99 times that limit, with four fifths between 0.78 and 1.22 times, and all between 0.3 and 2.5. Another 70 weak scatterers, whose limit is under 5 µΩ·cm, gave 0.8 to 2.3 times, and 34 that were run with spin 0.2 to 1.9. In semimetals and other hosts with few carriers, 46 gave 0.1 to 3.3 times. That leaves out the cases that we call unresolved and ten whose guests lay in another place, and no larger amount was compared. The functionals share these errors, so their spread is no bound on them. This method narrowly passed its lab check on crystals. r²SCAN (or PBEsol, for three with moments) was off by a factor of 1.32 on average, where our limit for passing is 1.35, against the measured residual resistivities of 21 crystals with 2 to 26% of vacancies or solutes. It gave 0.6 to 1.3 times the measured value, but 3.5 times for one nitride whose perfect crystal is unstable. It put in the right order all ten pairs that differ only in amount, and whose measured values differ by over 20%. None had interstitials or exchanged atoms, and none was of NiAl, TiN, Ru, Mo, Rh or Ir."], "members": [{"member": "2.8 for each 100 of all its sites, which is 6% of its Ru sites", "r²SCAN": 23.2, "PBEsol": 23.6, "LDA": 23.6}, {"member": "6.1 for each 100 of all its sites, which is 12% of its Ru sites", "r²SCAN": 57.9, "PBEsol": 57.9, "LDA": 57.7}, {"member": "11.8 for each 100 of all its sites, which is 24% of its Ru sites", "r²SCAN": 117.0, "PBEsol": 113.0, "LDA": 112.0}], "agreement": {"margin": 2.0, "all methods": {"on_each_member's_sign": {"agree": 3, "disagree": 0}, "on_each_pair's_order": {"agree": 3, "disagree": 0}}, "PBEsol against r²SCAN": {"on_each_member's_sign": {"agree": 3, "disagree": 0}, "on_each_pair's_order": {"agree": 3, "disagree": 0}, "mean_difference": -1.2, "mean_absolute_difference_as_percent_of_the_mean_size": 2.2, "mean_absolute_difference_in_changes_between_members_as_percent_of_their_mean_size": 4.7}, "LDA against r²SCAN": {"on_each_member's_sign": {"agree": 3, "disagree": 0}, "on_each_pair's_order": {"agree": 3, "disagree": 0}, "mean_difference": -1.6, "mean_absolute_difference_as_percent_of_the_mean_size": 2.8, "mean_absolute_difference_in_changes_between_members_as_percent_of_their_mean_size": 5.8}}}]}